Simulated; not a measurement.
{"formula": "Ca2PdO4", "space_group": "Pbam", "property": "point defect", "of": {"defect": "Pd vacancy"}, "method": {"name": "r²SCAN supercell at one k-point, searched from several starting structures in PBEsol, corrected for its size, and set against HSE06's band edges", "program": "VASP 6.6.1, with our DFT code for the band edges and the permittivity, and pydefect 0.10.1 for the correction"}, "notes": ["Charges from +2 to −4 were calculated, in a supercell of 84 atoms whose images lie 11.0 Å apart. There, at one mean-value k-point, away from Γ, VASP relaxed 48 defect structures with PBEsol, and then, with r²SCAN, the best at each charge that the defect held. A relaxation stops, often at its first step in the second functional, once it is predicted to gain under 4 meV more in the first or 8 meV in the second, and that gain is counted. One that runs out of steps may have up to 50 meV left. The size correction (after Kumagai and Oba) uses a static permittivity of 11.3 to 13.7 by axis."], "caution": "Some of these results are doubtful; see the notes after them.", "structure": {"cell": {"a": 5.756, "b": 9.422, "c": 3.204}, "sites": [["Ca", "4g", 0.0825, 0.3151, 0], ["Pd", "2b", 0, 0, 0.5], ["O", "4g", 0.213, 0.0488, 0], ["O", "4h", 0.1334, 0.8029, 0.5]], "relaxed_in": "r²SCAN", "starting_structure": "a calculated one from the Open Quantum Materials Database"}, "values": {"host_band_gap_eV": 2.44, "stable_charges": [0, -1, -2, -3, -4], "further_charges_may_be_stable": true, "transition_levels": [{"charges": "0/-1", "above_valence_band_eV": 0.51, "below_conduction_band_eV": 1.93}, {"charges": "-1/-2", "above_valence_band_eV": 1.65, "below_conduction_band_eV": 0.79}, {"charges": "-2/-3", "above_valence_band_eV": 1.97, "below_conduction_band_eV": 0.47}, {"charges": "-3/-4", "above_valence_band_eV": 2.42, "below_conduction_band_eV": 0.02}], "formation_energy_with_fermi_level_at_valence_band_top_eV": {"+2": 5.97, "+1": 6.51, "0": 5.75, "-1": 6.25, "-2": 7.9, "-3": 9.87, "-4": 12.29}, "formation_energy_with_fermi_level_in_mid_gap_eV": 5.03, "growth_for_these_energies": {"chemical_potentials_from_elements_at_0_K_eV": {"Pd": -0.86}, "in_equilibrium_with": ["solid Ca₄PdO₆ from the Materials Project", "solid CaPd₃O₄ from the Materials Project"]}, "unpaired_electrons": {"0": 2, "-1": 3, "-2": 2, "-3": 1, "-4": 0}, "capture_of_a_carrier": {"charge_before": -2, "captures": "hole", "zero_phonon_line_eV": 1.65, "relaxation_energy_eV": 0.34, "mean_phonon_energy_meV": 38, "huang_rhys_factor": 8.9, "classical_barrier_to_nonradiative_capture_eV": 1.27, "emission_peak_if_radiative_eV": 1.31, "emission_width_at_300_K_eV": 0.34}}, "ground_state": {"method": "r²SCAN", "program": "our DFT code", "energy_above_hull_meV_per_atom": 0, "magnetic_order": "none"}, "notes_on_the_results": {"notes": ["Aligned by the mean electrostatic potential, HSE06's valence-band top lies 0.99 eV below r²SCAN's, and its conduction-band bottom 0.42 eV above r²SCAN's, whose gap is 1.03 eV with the supercell's settings. Unless it is said below, a deep level stays put while those edges move, so its depth changes by that edge's shift.", "No positive state was found to be stable in the gap (though the crossing (+2/0) lies only 0.11 eV inside the valence band).", "At a charge of −4, its 6 nearest O (at first 2.01 to 2.07 Å away) move by 0.2 to 0.5 Å outwards. At a charge of −3, with one unpaired electron and 77% of the atoms' spin on six O, its 6 nearest O (at first 2.01 to 2.07 Å away) move by 0.2 to 0.5 Å outwards. At a charge of −2, with two unpaired electrons and 87% of the atoms' spin on six O and two Pd, its 6 nearest O (at first 2.01 to 2.07 Å away) move by 0.1 to 0.5 Å outwards. At a charge of −1, with three unpaired electrons and 75% of the atoms' spin on six O, its 6 nearest O (at first 2.01 to 2.07 Å away) move by 0.1 to 0.4 Å outwards. At a charge of 0, with two unpaired electrons and 67% of the atoms' spin on four O and one Pd, one O atom nearby moves 1.0 Å, and then has 1 O at 1.45 Å, while 2 other O atoms move 0.5 to 0.7 Å.", "At a charge of +2 it or the atoms near it can rearrange, but the best such structure that was found misses being stable by 0.23 eV where it comes nearest: one O atom nearby moves 1.5 Å towards the site, and then has 2 O at 1.40 to 1.60 Å, while one other O atom moves 1.3 Å towards the site, and 4 atoms have between them formed 2 O–O bonds of 1.40 Å.", "By these energies the crystal can't form from O₂ at 1000 K and 1 bar (−1.10 eV for O), so the growth that needs the least of that gas is taken, whether or not it is the best.", "At a charge of −2 the defect can capture a hole from the valence-band top, which frees 1.65 eV. The atoms then move, by 1.1 amu^½ Å in mass-weighted distance, and give 0.34 eV to phonons, so the emission peaks at 1.31 eV. Of that relaxation, 0.18 eV is the correction for the cell's size, mostly for the ions' polarisation beyond it. The motion and its forces are only those within the cell. By the forces that set off that motion, the phonons' mean energy is 38 meV, and so the Huang–Rhys factor is 8.9. That makes the band 0.27 eV wide at half its height in the cold, and 0.34 eV at 300 K. The two states' parabolas cross 1.3 eV up, which is the classical barrier to capture without light. Any error in HSE06's gap passes into these energies. Stiff modes rule the phonons' mean energy, so the Huang–Rhys factor is a lower bound. In our tests in GaN, this method's emission peaks were 0.15 to 0.9 eV too low.", "At a charge of −2 or above, the vacancy's holes can bond the anions around it in many ways. So further starting structures brought those anions together, or moved one towards the empty site. The most promising new structures, if any, were also relaxed in r²SCAN, and count where it finds them clearly lower. A still lower one isn't ruled out. That near the conduction-band bottom, and at so high a charge, (−3/−4) may not lie in the gap at all, given the error of the correction for the cell's size.", "With the Fermi level at the conduction-band bottom, Ca on Pd's site and a distant vacancy of Ca together cost 2.4 eV less, so there this vacancy may turn into such a pair.", "At a charge of +1, where it isn't stable, the last carriers may be the band's own, which only so small a cell holds near the defect. The size correction reaches 3.4 eV, so the energy at a charge of −3 and −4 is less sure. The level (0/−1) lies inside r²SCAN's own valence band, and would leave the gap if it moved with that edge to HSE06's. The level (−3/−4) lies inside r²SCAN's own conduction band, and would leave the gap if it moved with that edge to HSE06's. By this method, the last electron at a charge of −3 and −4 is bound hardly more deeply, if at all, than one that traps itself in the perfect crystal, which gains 0.42 eV with its self-interaction avoided. So it may belong or pass to the host, and those charges may not be stable. Each charge's spin was chosen at a k-point that splits degenerate levels, and in PBEsol unless another came close there, so a higher one may be the true one. Only the nearest neighbours are listed, so longer bonds may be left out. In such a compound of Pd, HSE06's gap may be too wide as well as too narrow, and the levels' depths err with it. The edges' error also passes into the formation energies of charged states, and of those with a shallow or localised carrier.", "The remaining notes are on the crystal's structure and ground state.", "In our tests on compounds of Rh, Ir, Pd, Pt or Au with oxygen or a halogen, so narrow a gap in r²SCAN was typically 45 to 65% narrower than HSE06's, which may itself be too wide."], "on_the_method": {"known_error": "This sort of defect wasn't checked systematically, but donors' levels deeper than 0.1 eV were 0.4 eV from measured ones on average, and anion vacancies' 0.6 eV; formation energies were 0.5 eV off for Schottky and Frenkel pairs, nearly all in halides, and a like calculation of neutral oxygen vacancies was 0.8 eV off."}}, "run_times": {"this_property": ["Our DFT code, r²SCAN single point (14 atoms, 60 k-points): 8 s on 4 vCPUs (AMD EPYC).", "Our DFT code, HSE06 single point with band energies (14 atoms, 135 k-points, bands at 3 k-points): 88 s on 16 vCPUs (AMD EPYC).", "Our DFT code, r²SCAN single point with band energies (14 atoms, 135 k-points, bands at 4 k-points): 10 s on 4 vCPUs (AMD EPYC).", "Our DFT code, r²SCAN DFPT Γ-point phonons, permittivity and Born charges with their ground state (14 atoms, 120 k-points, further k-points of its own for the field's response): 54 s on 16 vCPUs (AMD EPYC).", "pydefect, finite-size charge corrections, 53 runs: 2 to 4 s each on 4 vCPUs, summing to 2.0 min.", "Its runs, timed or not, include those on the perfect crystal, and any on an element, but not those behind its hull of competing phases."]}}